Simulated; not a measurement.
{"formula": "Ca3Zn9Al2", "space_group": "Immm", "property": "relaxed structure and formation energy", "method": {"name": "r²SCAN", "program": "dft", "known_error": "On alloys and other crystals with few anions or none in our tests, it missed measured formation enthalpies by 0.05 eV per atom and volumes by 1.5% on average. Its competing phases and elements may have used any of our builds. Put on one zero, their energies agreed within 0.13 meV per atom in nine of ten, but about one magnetic run in fifty ended in another state."}, "notes": ["A learned potential took the relaxation's first steps, and DFT finished it. No distortion of lower symmetry was looked for, except any that an order of spins or orbitals brings, so the crystal may be unstable against one.", "The hull is built from a list of measured and predicted phases of these elements, in the same method. Most of those were relaxed by a learned potential and then loosely by DFT, which in a few left the potential's cell as it was.", "The states at the Fermi level are averaged over about 0.1 eV.", "A label such as Ca1 counts that element's sites, in the structure's order.", "The formation energy is relative to fcc Ca, hcp Zn and fcc Al.", "Our list of phases has no other structure of this formula, so none was compared."], "structure": {"cell": {"a": 4.305, "b": 9.193, "c": 12.926}, "sites": [["Ca", "2a", 0, 0, 0], ["Ca", "4i", 0, 0, 0.2954], ["Zn", "2d", 0.5, 0, 0.5], ["Zn", "8l", 0, 0.2821, 0.1324], ["Zn", "8l", 0, 0.3587, 0.3355], ["Al", "4h", 0, 0.1935, 0.5]], "relaxed_in": "r²SCAN", "before_relaxation": {"source": "a calculated one from the Alexandria database", "space_group": "Immm", "cell": {"a": 4.324, "b": 9.409, "c": 13.052}, "sites": [["Ca", "2a", 0, 0, 0], ["Ca", "4i", 0, 0, 0.2986], ["Zn", "2d", 0.5, 0, 0.5], ["Zn", "8l", 0, 0.2832, 0.131], ["Zn", "8l", 0, 0.3598, 0.3343], ["Al", "4h", 0, 0.1988, 0.5]]}}, "values": {"formation_energy_eV_per_atom": -0.283, "energy_above_hull_meV_per_atom": 18, "cohesive_energy_eV_per_atom": 2.19, "band_gap_eV": 0.0, "states_at_fermi_level_per_eV_per_atom": 0.38, "unenhanced_sommerfeld_coefficient_mJ_per_K2_per_mol_of_atoms": 0.89, "density_g_per_cm3": 4.95, "volume_Å3_per_atom": 18.27, "magnetic_order": "none", "dimensions_of_bonding": 3, "is_polar": false, "nearest_neighbours_Å": {"Zn–Zn": 2.55, "Zn–Al": 2.61, "Ca–Zn": 3.03}, "neighbours": {"Ca1": "12 Zn (4 at 3.11 and 8 at 3.29 Å) and 4 Al at 3.55 Å", "Ca2": "14 Zn at 3.03 to 3.41 Å and 2 Al at 3.19 Å", "Zn1": "4 Zn at 2.63 Å, 4 Al at 2.79 Å and 4 Ca at 3.41 Å", "Zn2": "4 Zn (2 at 2.55, 1 at 2.63 and 1 at 2.72 Å), 2 Al at 2.76 Å and 4 Ca (2 at 3.08, 1 at 3.11 and 1 at 3.34 Å)", "Zn3": "4 Zn (2 at 2.55, 1 at 2.60 and 1 at 2.72 Å), 1 Al at 2.61 Å and 5 Ca (2 at 3.03, 2 at 3.29 and 1 at 3.34 Å)", "Al": "8 Zn (2 at 2.61, 4 at 2.76 and 2 at 2.79 Å), 4 Ca (2 at 3.19 and 2 at 3.55 Å) and 1 Al at 3.56 Å"}, "shortest_distances_of_other_pairs_Å": {"Ca–Ca": 3.82}, "lowest_mixture_of_other_formulas": [{"formula": "CaZn5", "space_group": "P6/mmm", "share_of_atoms": 0.429, "formation_energy_eV_per_atom": -0.263, "structure_is_from": "the Materials Project"}, {"formula": "CaZn2Al2", "space_group": "I4/mmm", "share_of_atoms": 0.357, "formation_energy_eV_per_atom": -0.338, "structure_is_from": "the Materials Project"}, {"formula": "CaZn2", "space_group": "Imma", "share_of_atoms": 0.214, "formation_energy_eV_per_atom": -0.318, "structure_is_from": "the Materials Project"}], "energy_above_that_mixture_meV_per_atom": 18}, "notes_on_the_results": {"notes": ["The relaxed crystal is itself among the listed phases, one from Alexandria.", "No lower state came from starting with parallel spins."]}, "run_times": {"relaxation_and_ground_state": ["The learned potential PET-MAD, first guess at the structure, which DFT may not use (14 atoms): 12 s on 4 vCPUs (AMD EPYC).", "r²SCAN single point, 2 runs (14 atoms): 13 s (135 k-points, light settings) and 17 s (40 k-points, spin-polarised) on 4 vCPUs (AMD EPYC).", "r²SCAN single point, 3 runs (14 atoms): from 8 s to 10 s (both of those: 135 k-points, spin-polarised, light settings) on 16 vCPUs (AMD EPYC), summing to 27 s.", "r²SCAN relaxation, 2 runs (14 atoms, 7 steps): 12 s (144 k-points) and 24 s (400 k-points) on 16 vCPUs (AMD EPYC).", "r²SCAN single point with band energies (14 atoms, 189 k-points, bands at 161 k-points): 17 s on 16 vCPUs (AMD EPYC).", "Together these used 24 vCPU-minutes."]}}